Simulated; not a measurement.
{"formula": "Cu2CdGeSe2S2", "space_group": "C2", "property": "Raman spectrum", "method": {"name": "harmonic modes at Γ, from force constants, Born charges and Raman tensors by perturbation theory in r²SCAN, with Placzek's formula for a powder's areas at 532 nm and 300 K, off resonance", "program": "The DFT code, with our own scripts for the modes, their symmetries and their areas", "known_error": "In our tests on 40 insulators, half of 110 measured Raman lines were met within 1.4%, and nine in ten within 7%."}, "notes": ["Strongest means of largest area. Widths aren't calculated, and a narrow line may stand taller.", "Only a few kinds of bond are examined in naming a mode's motion, so it may also stretch others.", "Copper's filled 3d levels lie too high in r²SCAN, which often makes the gap far too narrow, so the electrons' response may be several times too large.", "Stability away from Γ wasn't calculated.", "The remaining notes are on the crystal's structure and ground state.", "r²SCAN puts Cu's and Ag's filled d levels too high, so such a compound's gap is typically 0.6 to 1.1 eV too narrow, and can close."], "caution": "Some of these results are doubtful; see the notes after them.", "structure": {"cell": {"a": 12.092, "b": 5.626, "c": 5.64, "beta": 117.02}, "sites": [["Cu", "4c", 0.2505, 0, 0.2798], ["Cd", "2a", 0, 0.4955, 0], ["Ge", "2b", 0, 0.015, 0.5], ["Se", "4c", 0.1381, 0.7775, 0.8663], ["S", "4c", 0.1313, 0.2344, 0.4021]], "relaxed_in": "r²SCAN", "starting_structure": "a calculated one from the Open Quantum Materials Database"}, "values": {"lines_allowed_by_symmetry": 21, "strongest_line_cm-1": null, "strongest_line_percent_of_area": null, "strongest_line_efficiency_1e-9_per_cm_per_sr": null, "total_efficiency_1e-9_per_cm_per_sr": null, "lines": [{"frequency_cm-1": 54, "symmetry": "B", "area_percent_of_strongest": null, "kinetic_energy_and_motion": "Cd 39%, Cu 34%, Se 19%"}, {"frequency_cm-1": 54, "symmetry": "A", "area_percent_of_strongest": null, "kinetic_energy_and_motion": "Cd 38%, Cu 35%, Se 21%"}, {"frequency_cm-1": 73, "symmetry": "A", "area_percent_of_strongest": null, "kinetic_energy_and_motion": "Cu 83%"}, {"frequency_cm-1": 76, "symmetry": "B", "area_percent_of_strongest": null, "kinetic_energy_and_motion": "Cd 62%, Ge 18%"}, {"frequency_cm-1": 100, "symmetry": "B", "area_percent_of_strongest": null, "kinetic_energy_and_motion": "Cu 56%, Ge 22%"}, {"frequency_cm-1": 100, "symmetry": "A", "area_percent_of_strongest": null, "kinetic_energy_and_motion": "Cu 61%, Ge 17%"}, {"frequency_cm-1": 130, "symmetry": "B", "area_percent_of_strongest": null, "kinetic_energy_and_motion": "Cu 68%, Se 20%"}, {"frequency_cm-1": 148, "symmetry": "A", "area_percent_of_strongest": null, "kinetic_energy_and_motion": "Cu 46%, Cd 23%, Se 17%"}, {"frequency_cm-1": 158, "symmetry": "B", "area_percent_of_strongest": null, "kinetic_energy_and_motion": "Cu 44%, Cd 22%, Se 18%"}, {"frequency_cm-1": 175, "symmetry": "A", "area_percent_of_strongest": null, "kinetic_energy_and_motion": "Se 73%, Cu 19%"}, {"frequency_cm-1": 178, "symmetry": "B", "area_percent_of_strongest": null, "kinetic_energy_and_motion": "Se 70%, Cu 22%"}, {"frequency_cm-1": 183, "symmetry": "A", "area_percent_of_strongest": null, "kinetic_energy_and_motion": "Se 76%"}, {"frequency_cm-1": 193, "symmetry": "B", "area_percent_of_strongest": null, "kinetic_energy_and_motion": "Se 50%, Ge 17%, Cd 15%"}, {"frequency_cm-1": 227, "symmetry": "A", "area_percent_of_strongest": null, "kinetic_energy_and_motion": "Se 59%, Ge 30%"}, {"frequency_cm-1": 263, "symmetry": "B", "area_percent_of_strongest": null, "kinetic_energy_and_motion": "Ge 51%, Se 31%, S 16%"}, {"frequency_cm-1": 265, "symmetry": "B", "area_percent_of_strongest": null, "kinetic_energy_and_motion": "S 80%; stretches Cu–S"}, {"frequency_cm-1": 275, "symmetry": "A", "area_percent_of_strongest": null, "kinetic_energy_and_motion": "S 92%"}, {"frequency_cm-1": 276, "symmetry": "B", "area_percent_of_strongest": null, "kinetic_energy_and_motion": "S 76%"}, {"frequency_cm-1": 286, "symmetry": "A", "area_percent_of_strongest": null, "kinetic_energy_and_motion": "S 82%; stretches Cu–S"}, {"frequency_cm-1": 335, "symmetry": "A", "area_percent_of_strongest": null, "kinetic_energy_and_motion": "S 81%, Ge 18%; stretches Ge–S"}, {"frequency_cm-1": 354, "symmetry": "B", "area_percent_of_strongest": null, "kinetic_energy_and_motion": "S 72%, Ge 27%; stretches Ge–S"}], "optical_modes_by_where_symmetry_allows_them": {"Raman and infrared": "10A + 11B"}, "mean_electronic_permittivity": 9.71}, "ground_state": {"method": "r²SCAN", "program": "dft", "energy_above_hull_meV_per_atom": 12, "magnetic_order": "none"}, "notes_on_the_results": {"notes": ["In r²SCAN the least direct gap is only 0.44 eV, under our limit of 0.7 eV, below which a response of third order depends strongly on the gap, and may not be converged. So the lines' areas are unsettled, and nothing that rests on them counts as a value.", "By the unsettled areas, the line of largest area, at 227 cm⁻¹ and of symmetry A, has an efficiency of 38445 × 10⁻⁹ per cm and steradian, and 39% of the area of all the transverse lines. Together, they have 97594 × 10⁻⁹ per cm and steradian.", "In the vibration at 227 cm⁻¹, with the largest move of an atom taken as 0.1 Å, the first-order changes of length include +0.02 to +0.03 Å for Cu–S (2.27 to 2.28 Å long), −0.15 Å for Ge–Se (2.39 Å long), +0.03 Å for Cu–Se (2.44 Å long), +0.04 Å for Cd–S (2.56 Å long) and +0.03 Å for Cd–Se (2.65 Å long).", "With a least direct gap of only 0.44 eV in r²SCAN, the Raman strengths are rough, and in our test a gap of 1.2 eV gave ZnO the wrong strongest line. They grow fast as a gap narrows, so any error in the gap shows in them, and a laser of 2.33 eV that is near the real gap, or above it, gives other strengths, by resonance.", "Polar modes are given at their transverse frequencies, with only the Raman area that is scattered within about 15 cm⁻¹ of those. Their longitudinal and oblique waves scatter at other frequencies, up to 368 cm⁻¹, and are left out of the lines, the total and the shares."]}, "run_times": {"this_property": ["r²SCAN DFPT Γ-point phonons, permittivity and Born charges with their ground state (8 atoms, 240 k-points, further k-points of its own for the field's response): 2.3 min on 16 vCPUs (AMD EPYC).", "r²SCAN DFPT Raman tensors and χ⁽²⁾ with their ground state (8 atoms, 4×4×4 k-mesh, 8×8×8 k-mesh for the density and further k-points of its own for the field's response): 11 min on 16 vCPUs (AMD EPYC).", "Together these used 3.7 vCPU-hours."]}}